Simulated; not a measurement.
{"formula": "Cs4Y2O4(O2)", "space_group": "C2/m", "property": "spin–orbit splittings at the band edges", "method": {"name": "r²SCAN with spin–orbit coupling", "program": "dft", "known_error": "In our tests on 11 semiconductors with no atom heavier than tellurium, r²SCAN's split-off energies were typically 5% under the measured ones (in Carrier and Wei, arXiv:cond-mat/0403409), while its gaps are usually too narrow, and its spin splittings have had only one test against measurement (Sakano et al., arXiv:1205.3005)."}, "notes": ["The bands, and so the gap, were made self-consistent with spin–orbit coupling, with no atom moved.", "The crystal has an inversion, which with time reversal keeps every level twofold, so no band's spins are split.", "Coordinates of k are in the reciprocal axes of the conventional cell.", "The remaining notes are on the crystal's structure and ground state.", "The gap in r²SCAN is typically 20 to 30% too narrow, by our tests."], "values": {"r²SCAN_gap_without_the_coupling_eV": 3.16, "r²SCAN_gap_with_the_coupling_eV": 3.16, "valence_top_at": "Γ", "conduction_bottom_at": "zone-boundary point k = (0, 1, 0)", "valence_spin_splitting_meV": 0, "valence_spin_splitting_coefficient_α_eV_Å": 0, "conduction_spin_splitting_meV": 0, "conduction_spin_splitting_coefficient_α_eV_Å": 0}, "structure": {"cell": {"a": 6.345, "b": 12.085, "c": 6.978, "beta": 105.41}, "sites": [["Cs", "2a", 0, 0, 0], ["Cs", "2d", 0, 0.5, 0.5], ["Cs", "4g", 0, 0.3387, 0], ["Y", "4h", 0, 0.1923, 0.5], ["O", "4i", 0.0619, 0, 0.6079], ["O", "8j", 0.2429, 0.2061, 0.3072]], "relaxed_in": "r²SCAN", "starting_structure": "a calculated one from the Alexandria database"}, "ground_state": {"method": "r²SCAN", "program": "dft", "energy_above_hull_meV_per_atom": 72, "magnetic_order": "none"}, "notes_on_the_results": {"notes": ["Without the coupling, neither edge is a threefold level that lies clear of the other bands, so no split-off energy is given."]}, "run_times": {"this_property": ["r²SCAN+SOC single point with band energies (12 atoms, 36 k-points, with a search for the band edges over many further k-points): 14 s on 16 vCPUs (Intel Xeon)."]}}